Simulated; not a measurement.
{"formula": "Ti2Te2S", "space_group": "P2_1/m", "property": "electric field gradients and quadrupole couplings", "method": {"name": "r²SCAN", "program": "dft", "known_error": "In our tests on 74 crystals, none a known magnet or with a U, 83 quadrupole couplings lay typically 10% from the measured ones, but small ones can be far off, and in four salts with nearly degenerate d orbitals Fe's Mössbauer splittings were mostly 1.6 to 3 times too large."}, "notes": ["The gradients are for atoms at rest. Vzz is the tensor's principal value of largest size. A coupling is the size of eQVzz/h, for the isotope's tabulated quadrupole moment Q (Stone, IAEA, INDC(NDS)-0833, 2021). A site's number counts its element's sites in the structure's order.", "Spin–orbit coupling is left out, which can move the gradients at and beside Te. In our tests it moved some heavy elements' by next to nothing, and Bi's in Bi₂Se₃ by over half.", "The gradients are those of the magnetic state, whose order, uneven filling of the orbitals or slight distortion can give a site a gradient or an asymmetry that the structure's symmetry forbids. Where it makes a site's atoms differ, the largest is given. An NQR line leaves out the hyperfine field of that order, which would split it.", "The remaining notes are on the crystal's structure and ground state.", "Without a U, r²SCAN can turn an insulating sulfide or selenide with moments into a metal, as r²SCAN did GaV₄S₈ in our tests, though most such metals had no gap in HSE06 either.", "r²SCAN can give a metal moments that are too large, or that the real one lacks, and can choose the wrong order."], "caution": "Some of these results are doubtful; see the notes after them.", "structure": {"cell": {"a": 6.743, "b": 3.758, "c": 9.799, "beta": 109.01}, "sites": [["Ti", "2e", 0.1403, 0.25, 0.1674], ["Ti", "2e", 0.3177, 0.25, 0.5079], ["Te", "2e", 0.7314, 0.25, 0.9875], ["Te", "2e", 0.9892, 0.25, 0.6588], ["S", "2e", 0.5055, 0.25, 0.3391]], "relaxed_in": "r²SCAN", "starting_structure": "a calculated one from the Open Quantum Materials Database"}, "values": {"sites": {"Ti1": {"Vzz_1e21_V_per_m2": 3.79, "asymmetry": 0.14, "Vzz_axis": "along b", "isotope": "49Ti", "quadrupole_coupling_size_MHz": 22.6, "highest_NQR_line_MHz": 4.84}, "Ti2": {"Vzz_1e21_V_per_m2": -2.55, "asymmetry": 0.08, "Vzz_axis": "along c", "isotope": "49Ti", "quadrupole_coupling_size_MHz": 15.3, "highest_NQR_line_MHz": 3.27}, "Te1": {"Vzz_1e21_V_per_m2": -5.04, "asymmetry": 0.08}, "Te2": {"Vzz_1e21_V_per_m2": -7.8, "asymmetry": 0.65}, "S": {"Vzz_1e21_V_per_m2": 1.38, "asymmetry": 0.15, "isotope": "33S", "quadrupole_coupling_size_MHz": 2.32, "highest_NQR_line_MHz": 1.16}}}, "ground_state": {"method": "r²SCAN", "program": "dft", "energy_above_hull_meV_per_atom": 47, "magnetic_order": "ferrimagnetic", "kind_of_order_is_decided_in_this_method": false}, "notes_on_the_results": {"notes": ["At Te1, Te2 and S, a coarser mesh of k-points may change the gradient by up to a quarter, or by 0.04 × 10²¹ V/m² where it is small.", "The remaining notes are on the crystal's structure and ground state.", "The magnetic order is undecided, since the lowest states are too close to rank with confidence.", "Against the structure on which the magnetic orders were first compared, the lowest one's relaxation strains the crystal by up to 1.8% and shifts atoms by up to 0.09 Å."]}, "run_times": {"this_property": ["r²SCAN single point with electric field gradients, 2 runs (10 atoms, spin-polarised): 87 s (770 k-points) and 3.0 min (1,694 k-points) on 16 vCPUs (AMD EPYC)."]}}